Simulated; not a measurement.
{"formula": "RbCuRuF6", "space_group": "C2/c", "property": "effective masses", "method": {"name": "r²SCAN without spin–orbit coupling or phonons, as the bare bands' conductivity masses, averaged over each edge's carriers at 300 K", "program": "The DFT code and BoltzTraP2 26.3.1"}, "notes": ["A carrier's mass is the harmonic mean over directions.", "The distance to the next band is the least at one k-point, among the states within 0.1 eV of the edge.", "The moments are held in their order, which a real crystal may have lost at 300 K. Another order, even of nearly the same energy, can halve or double a heavy mass.", "Values are capped at 50 mₑ. A heavier mass is only rough, and the interpolation's noise can make it far too light.", "Coordinates of k are in the reciprocal axes of the conventional cell.", "The remaining notes are on the crystal's structure and ground state.", "r²SCAN can choose the wrong magnetic order, or give one to a crystal that really has none."], "caution": "Some of these results are doubtful; see the notes after them.", "values": {"electron_mass_mₑ": 25, "electron_masses_by_direction_mₑ": {"along c": 9.2, "along b": "over 50", "normal to the bc plane": "over 50"}, "electron_density_of_states_mass_mₑ": 19, "effective_density_of_conduction_states_at_300_K_per_cm3": 2.1e+21, "conduction_bottom_at": "zone-boundary point k = (0.5, 0.5, −0.5)", "distance_to_the_next_conduction_band_of_its_spin_eV": 0.32, "hole_mass_mₑ": 6.0, "hole_masses_by_direction_mₑ": {"at 4° from the normal to the bc plane": 3.0, "along b": 8.9, "at 4° from c": 21}, "hole_density_of_states_mass_mₑ": 7.9, "effective_density_of_valence_states_at_300_K_per_cm3": 5.6e+20, "valence_top_at": "zone-boundary point k = (0, 1, 0)", "distance_to_the_next_valence_band_of_its_spin_eV": 0.24}, "structure": {"cell": {"a": 10.068, "b": 10.604, "c": 7.036, "beta": 131.76}, "sites": [["Rb", "4e", 0, 0.3501, 0.25], ["Cu", "4a", 0, 0, 0], ["Ru", "4c", 0.25, 0.25, 0], ["F", "4e", 0, 0.0664, 0.25], ["F", "4e", 0, 0.6763, 0.25], ["F", "8f", 0.2028, 0.1105, 0.133], ["F", "8f", 0.2096, 0.1475, 0.7339]], "relaxed_in": "r²SCAN", "starting_structure": "a calculated one from the Alexandria database"}, "ground_state": {"method": "r²SCAN", "program": "dft", "energy_above_hull_meV_per_atom": 41, "magnetic_order": "antiferromagnetic"}, "notes_on_the_results": {"notes": ["Electrons, whose edge lies at the zone-boundary point k = (0.5, 0.5, −0.5): 9.16 mₑ along c, 140 along b and 230 normal to the bc plane, with a harmonic mean of 24.9. Their density-of-states mass, with all bands and valleys, is 18.9 mₑ. At the edge's own wavevector, the next band of its spin lies 0.46 eV higher. Among the states within 0.1 eV of the edge, that vertical distance falls to about 0.32 eV.", "The gap of these bands, 0.39 eV, is well under HSE06's, 2.39, but HSE06 can overstate the gaps of such compounds, so either may be the nearer.", "The remaining notes are on the crystal's structure and ground state.", "The crystal's relaxation began in space group Imma with 18 atoms in the primitive cell, and didn't keep that symmetry.", "Without a U, the gap in r²SCAN of a compound with moments on an open d shell can be several times too narrow.", "The ground state leaves out spin–orbit coupling, which is strong on Ru, and can change or remove the moments, and with them the order and any gap."], "on_the_method": {"known_error": "We have no test on magnets or on bands as narrow as its electrons' and holes', whose masses depend strongly on the functional, and whose real carriers often hop as small polarons."}}, "run_times": {"this_property": ["r²SCAN single point with band energies, 5 runs (18 atoms, 150 k-points, spin-polarised): from 45 s (bands at 292 k-points) to 93 s (bands at 320 k-points) on 16 vCPUs (Intel Xeon), summing to 5.5 min.", "BoltzTraP2, band interpolation and Boltzmann transport (18 atoms, 8 bands, 358 irreducible k-points): 6 s on 4 vCPUs (AMD EPYC).", "Together these used 89 vCPU-minutes."]}}